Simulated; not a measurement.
{"formula": "CaPdAuGe", "space_group": "P4/nmm", "property": "Bader charges", "method": {"name": "r²SCAN, with Bader's analysis of the density", "program": "our DFT code", "known_error": "In our tests on over 100 crystals, our DFT code's and VASP's mean charges of an element differed by 0.01 e in the median, and by about 0.3 e at most, in perchlorates, where our DFT code's match a calculation with all the electrons."}, "notes": ["A Bader charge is not an oxidation state: in a salt it's usually smaller, and in an alloy it also counts how the atoms share the space.", "Our own script averages the atoms' charges, and gives any maximum of the density on a bond between two like atoms of a non-metal or metalloid to those atoms.", "Electrons between the atoms, as in an electride, count as an atom's unless the density has a maximum there.", "The values leave out spin–orbit coupling."], "values": {"mean_charges_e": {"Ca": 1.43, "Pd": -0.54, "Au": -0.83, "Ge": -0.07}, "mean_basin_volumes_Å3": {"Ca": 13.4, "Pd": 19.1, "Au": 29.4, "Ge": 18.5}}, "structure": {"origin_choice": 2, "cell": {"a": 4.068, "c": 9.718}, "sites": [["Ca", "2c", 0.25, 0.25, 0.2756], ["Pd", "2a", 0.75, 0.25, 0], ["Au", "2c", 0.25, 0.25, 0.5829], ["Ge", "2c", 0.25, 0.25, 0.8501]], "relaxed_in": "r²SCAN", "starting_structure": "a calculated one from the Alexandria database"}, "ground_state": {"method": "r²SCAN", "program": "our DFT code", "energy_above_hull_meV_per_atom": 66, "magnetic_order": "none"}, "run_times": {"this_property": ["Our DFT code, r²SCAN single point with Bader charges (8 atoms, 576 k-points): 29 s on 4 vCPUs (AMD EPYC)."]}}